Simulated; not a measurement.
{"formula": "Cs2Ho2PuSe6", "space_group": "C2/m", "property": "orbital make-up of the electronic states", "method": {"name": "r²SCAN+rVV10, with Löwdin's projections of the states", "program": "Our DFT code (and our DFT code for the ground state's spin–orbit coupling)", "known_error": "In our tests on 61 crystals, our DFT code and VASP agreed within 0.05 eV on a centre and 1 point on a share nine times in ten, but another choice of orbitals often changes a share by 10 to 60% of itself, and typically moves a centre by 0.1 eV, or by 0.3 for an early metal's d and 0.7 for a metal's p."}, "notes": ["Our DFT code projects the states on free atoms' orbitals, made orthogonal by Löwdin's method, and our own script averages over energy, so counts and shares are approximate.", "A shell's centre is the mean energy of the middle 80% of its filled states, over all its element's atoms, and its marks are the means around their 10% and 90% points. Its count includes its share of the bonds, so a formally empty shell has one too.", "Energies are from the valence-band top, and states are counted down to −12 eV, or −17 for Cs 5p, Ho 5d, Pu 6d and Se 4p. A shell may have gaps between its marks, so its centre is a mean and needn't be a level. Weight in a distant band can pull a mark far out, and the centre too.", "In reality the 5f states of Pu are much changed by spin–orbit coupling and by correlation, which are left out, so their figures are only a rough guide.", "The shares of the highest filled and the lowest empty state are means over any states that are degenerate with them. Those within 0.3 eV can differ, since a flatter band nearby can outweigh that state.", "The rest of the states lies in shells that aren't named, such as most elements' outer s, or in no orbital, as between the atoms. Most metals' empty p shells aren't projected on, so their neighbours' counts and shares take in part of that weight.", "The empty d shell of Cs isn't projected on, so the other atoms' shares take in part of that weight.", "The d shells of Ho and Pu are wide enough to take in part of the neighbours' states, so their weight in the filled states can be too high.", "These states are calculated without spin–orbit coupling, which would split Cs 5p and Se 4p.", "The remaining notes are on the crystal's structure and ground state.", "Ho is calculated as trivalent, with its 4f electrons held in the core, so their moment and levels are left out. Its PAW file is pslibrary's, regenerated with an added f projector that was set by agreement with VASP.", "A partly filled 5f shell has several states in r²SCAN, and a calculation can end in one that is up to 0.1 eV per atom above the lowest, with another gap and another ranking of the magnetic orders.", "r²SCAN puts the filled 5f levels of plutonium too high and the empty ones too low, so the real gap may be much wider than r²SCAN's.", "r²SCAN+rVV10 can choose the wrong magnetic order, or give one to a crystal that really has none."], "caution": "The crystal's structure or ground state is in some doubt; see the notes after the results.", "values": {"filled_shells": {"Cs 5p": {"electrons_per_atom": 6.0, "centre_eV": -8.21, "lower_mark_eV": -8.6, "upper_mark_eV": -8.0}, "Ho 5d": {"electrons_per_atom": 1.8, "centre_eV": null, "lower_mark_eV": null, "upper_mark_eV": -1.1}, "Pu 6d": {"electrons_per_atom": 2.4, "centre_eV": null, "lower_mark_eV": null, "upper_mark_eV": -1.4}, "Pu 5f": {"electrons_per_atom": 5.1, "centre_eV": -1.25, "lower_mark_eV": -2.0, "upper_mark_eV": -0.3}, "Se 4p": {"electrons_per_atom": 4.7, "centre_eV": -1.63, "lower_mark_eV": -2.8, "upper_mark_eV": -0.6}}, "shares_within_0.3_eV_of_the_valence_band_top_percent": {"Se 4p": 53, "Pu 5f": 41, "Ho 5d": 3, "Pu 6d": 1, "the rest": 2}, "shares_within_0.3_eV_of_the_conduction_band_bottom_percent": {"Pu 5f": 78, "Se 4p": 16, "Ho 5d": 4, "the rest": 2}, "shares_of_the_highest_filled_state_percent": {"Se 4p": 54, "Pu 5f": 44, "the rest": 1}, "shares_of_the_lowest_empty_state_percent": {"Pu 5f": 85, "Se 4p": 10, "Ho 5d": 3, "the rest": 2}}, "structure": {"cell": {"a": 7.128, "b": 12.419, "c": 8.815, "beta": 106.07}, "sites": [["Cs", "4g", 0, 0.1679, 0], ["Ho", "4h", 0, 0.3331, 0.5], ["Pu", "2c", 0, 0, 0.5], ["Se", "4i", 0.2693, 0, 0.317], ["Se", "8j", 0.2274, 0.1656, 0.683]], "relaxed_in": "r²SCAN+rVV10", "starting_structure": "a calculated one from the Alexandria database"}, "ground_state": {"method": "r²SCAN+rVV10", "program": "Our DFT code, and our DFT code for spin–orbit coupling", "energy_above_hull_meV_per_atom": 19, "magnetic_order_without_4f_moments": "antiferromagnetic"}, "notes_on_the_results": {"notes": ["Part of Ho 5d lies far down, among the s bands, which pull its lower mark down to −11.0 eV, and can pull its centre too, which comes out at −2.74 eV, so neither is given as a value.", "Part of Pu 6d lies far down, among the s bands, which pull its lower mark down to −11.8 eV, and can pull its centre too, which comes out at −3.88 eV, so neither is given as a value.", "The highest energy at which Cs 5p holds most of the states is −7.94 eV, and the next band begins 4.45 eV above that.", "The remaining notes are on the crystal's structure and ground state.", "The ground state's moments on plutonium are the spins alone, without the orbital moments that spin–orbit coupling brings. The real moments on plutonium, and their order, may be quite different, or they may vanish.", "In its magnetic order, a distortion strains the crystal by up to 0.5% and shifts atoms by up to 0.01 Å, which is averaged out in the structure that is given.", "The earlier builds can't add it with PAW files that hold 4f electrons in the core. The runs started from the ground state's moments, but not from its filling of the f orbitals, and may have ended in another. The two runs' gaps are 0.66 eV with the coupling and 0.73 eV without it, and the gap that is given adds that change to the ground state's own. The run with the coupling was started afresh, and also from the state without it. The starts ended within 0.1 meV per atom of each other, and the first is given. The spins' common axis was held where it started, and another may be lower in energy."]}, "run_times": {"this_property": ["Our DFT code, r²SCAN+rVV10 single point with density of states (22 atoms, 60 k-points, 280-point k-mesh for the density of states, spin-polarised): 6.0 min on 16 vCPUs (AMD EPYC)."]}}